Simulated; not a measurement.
{"material": "amorphous SiO₂/largely crystalline HfO₂ with an oxide layer of 75% Ge and 25% Ta", "family": "dipole layers between amorphous silica and largely crystalline hafnia", "design": {"dopant": "Ta", "codopant": "Ge", "share": 75}, "added_cations_1e14_per_cm2": {"Ge": 5.44, "Ta": 1.81}, "method": "Learned potentials made this structure. NEP89 quenched the two films, and PET-MAD relaxed them, and then, with every mass set to 25 u, melted the middle of the stack at 5000 K, held it at 3200 K for 4.5 ps, cooled it to 1400 K in 9 ps and then to 100 K, and relaxed it. r²SCAN at 500 eV (PAW, Γ point, dipole correction) then relaxed it for up to 12 steps, towards 0.12 eV/Å. Atoms tagged 0 stayed where the potentials put them, and those tagged 2 moved as one body. The undoped stacks' and crystalline oxides' values were calculated beforehand in the DFT code, with the same PAW files. A threshold shift is the vacuum step of a blank, which is the same stack with a layer of HfO₂, less this stack's.", "check_against_measurements": "This method missed its check: for six elements, differences between mean shifts were 0.32 V off, where 0.25 was allowed and predicting no change gives 0.44. That supports a large change's direction, and not its size. The other quantities are unchecked. No measured shift was compared for Ge.", "limits": "There is no silicon channel, gate metal or fixed charge, and the layer was put at the interface by hand. The potentials have no explicit long-range electrostatics. PET-MAD's energies favour large dipoles more than r²SCAN's do, so it probably exaggerates differences between layers. The slab's free faces can set its gap. The melt's height is fixed by an assumed volume for each oxide, which the added thickness mostly repeats.", "note": "This is one small glass. Its step scatters from glass to glass by 0.6 to 1.2 V, depending on the layer, so only the mean of many is a prediction. A state's shares are as the DFT code divides it among the atoms, and another division would give other shares.", "zero_of_the_shifts": "The blank only adds HfO₂ to HfO₂, which should shift nothing, yet its vacuum step lies 0.26 ± 0.05 V from that of the stack with no layer, for an unknown cause. So the zero of these shifts is unsure by about that much, and those from the blank were mostly more negative than the measured ones. This layer's mean shift is negative from the blank and positive from the stack with no layer, so the calculation doesn't show which way it moves a threshold.", "threshold_shift_of_all_cells_V": {"mean": -0.209, "standard_error": 0.072, "cells": 126, "mean_from_the_stack_with_no_layer": 0.06}, "r2SCAN": {"vacuum_step_hafnia_less_silica_eV": -1.21, "slab_gap_eV": 3.785, "highest_filled_state_shares": {"Si": 0.0, "O": 0.95, "Hf": 0.05, "Ge": 0.0, "Ta": 0.0}, "lowest_empty_state_shares": {"Si": 0.01, "O": 0.38, "Hf": 0.06, "Ge": 0.05, "Ta": 0.5}, "threshold_shift_V": -0.873, "largest_force_left_eV_per_angstrom": 0.113, "dopants": {"Ge": {"effective_coordination_number": 4.16, "oxygen_bond_angstrom": 1.781, "share_of_its_oxygens_on_Si": 0.43, "share_of_its_oxygens_on_Hf": 0.43}, "Ta": {"effective_coordination_number": 3.99, "oxygen_bond_angstrom": 1.88, "share_of_its_oxygens_on_Si": 0.38, "share_of_its_oxygens_on_Hf": 0.38}}, "Si_O_Si_bridges": 39, "oxygens_on_one_Si": 18, "O_O_bonds": 0}, "structure_from_the_learned_potentials": {"cell_angstrom": [10.5, 10.5, 29.0], "elements": "Si Si Si O O Si O Si O O O O O Si O Si O Si O O O Si O O Si O O O O O Si Si Si O Si Si O Si O O O O Si O Si O O O O O Si Si O O O Si Si O O O Si O O Si O O O O O O O O Hf O O O Hf O O O O O O O O O O O Hf Hf O O O O Hf O Hf Hf Hf Hf Hf O O O O Hf O Hf O Hf Hf O O O O Hf O O Hf O Hf Hf Hf O O Hf Hf O Hf Hf O O O O Hf O O O O O O O O O O Ge O O O O O Ta O O O O Ge Ge O O Ge O Ta O Ge O Ge O O", "tags": "1000001001111010101000100000111111001100000110100011111111101111011010001222122122122221111112211121212112121222112111222112211122122121112212211111111111111111111111111", "positions_angstrom": [[5.855, 4.316, 12.934], [4.351, 6.326, 8.683], [2.448, 8.462, 7.834], [2.838, 4.144, 5.994], [7.627, 9.33, 5.136], [5.653, 1.527, 7.583], [5.216, 0.73, 8.874], [7.677, 0.293, 5.83], [6.146, 0.677, 6.264], [2.051, 5.692, 12.248], [8.785, 6.276, 12.107], [3.753, 6.377, 10.205], [2.102, 3.365, 17.731], [7.079, 5.138, 5.936], [5.773, 0.29, 12.746], [1.261, 4.443, 6.244], [1.146, 6.106, 9.824], [0.442, 7.311, 6.184], [4.726, 9.525, 10.678], [1.574, 8.473, 6.45], [0.241, 3.421, 5.442], [9.214, 2.897, 5.759], [6.408, 5.073, 11.608], [8.537, 1.519, 5.1], [8.112, 7.9, 5.766], [5.745, 7.101, 8.524], [7.882, 7.853, 7.387], [10.353, 6.924, 7.635], [9.644, 4.568, 9.29], [2.253, 1.98, 12.486], [0.794, 8.98, 10.6], [1.683, 1.453, 11.059], [7.948, 5.314, 11.13], [10.445, 5.569, 14.03], [7.291, 6.694, 8.376], [4.309, 4.074, 6.672], [7.277, 8.844, 11.746], [9.934, 0.479, 15.412], [3.362, 9.729, 8.182], [4.557, 2.524, 6.985], [8.149, 4.062, 5.375], [8.451, 0.153, 7.248], [8.473, 1.536, 8.117], [9.755, 8.533, 10.77], [4.0, 10.454, 9.528], [7.405, 5.312, 7.528], [1.363, 8.692, 9.093], [3.285, 7.091, 7.748], [7.002, 2.208, 8.186], [9.685, 7.836, 5.332], [5.738, 9.35, 11.986], [9.668, 3.164, 10.171], [7.854, 6.314, 9.82], [4.99, 8.256, 12.954], [0.679, 2.673, 10.598], [2.356, 10.065, 15.905], [2.021, 7.266, 16.417], [9.069, 1.73, 9.615], [2.955, 1.073, 10.1], [4.376, 4.826, 8.107], [2.289, 6.503, 10.867], [4.211, 4.179, 12.839], [10.414, 2.013, 15.217], [0.208, 5.598, 8.632], [0.984, 4.418, 7.863], [4.175, 1.927, 14.469], [2.422, 6.214, 17.583], [9.368, 2.627, 7.357], [0.925, 0.013, 11.147], [7.318, 6.586, 5.202], [1.026, 5.926, 5.606], [5.529, 4.662, 5.747], [9.264, 6.404, 15.483], [3.74, 6.408, 22.078], [6.227, 1.162, 23.837], [3.74, 9.908, 22.079], [5.972, 10.092, 19.543], [6.27, 6.409, 21.88], [1.022, 6.404, 21.901], [7.907, 5.493, 16.652], [6.226, 4.66, 23.834], [3.428, 1.154, 23.898], [4.995, 1.138, 20.36], [8.667, 8.156, 23.9], [0.982, 4.655, 23.857], [6.227, 8.165, 23.83], [8.996, 2.901, 22.086], [7.359, 1.283, 19.551], [1.363, 9.847, 19.85], [5.912, 5.567, 16.134], [2.332, 8.115, 19.773], [10.288, 1.194, 20.276], [2.228, 1.111, 19.569], [6.269, 9.915, 21.876], [2.279, 6.405, 23.48], [5.033, 7.264, 15.719], [3.774, 4.719, 18.314], [9.082, 0.828, 18.659], [10.114, 1.153, 22.38], [4.624, 1.758, 16.759], [7.52, 9.906, 23.465], [10.175, 2.692, 18.132], [1.024, 9.906, 21.9], [5.228, 0.19, 17.815], [5.218, 4.837, 20.215], [2.278, 2.904, 23.48], [2.072, 3.676, 14.812], [10.111, 4.653, 22.383], [6.332, 1.684, 15.634], [7.52, 6.406, 23.467], [2.279, 9.906, 23.481], [8.996, 9.904, 22.084], [4.647, 2.859, 18.486], [2.384, 4.686, 19.858], [6.271, 2.904, 21.878], [1.209, 2.811, 19.686], [5.416, 8.087, 20.122], [2.72, 1.008, 16.527], [7.519, 2.902, 23.466], [3.427, 8.155, 23.897], [4.858, 4.658, 22.361], [9.151, 4.67, 18.379], [1.267, 6.451, 19.772], [1.024, 2.9, 21.898], [3.742, 2.907, 22.082], [9.109, 8.076, 18.637], [6.127, 2.835, 19.826], [0.461, 7.31, 15.93], [4.857, 8.159, 22.359], [4.859, 1.158, 22.36], [10.439, 9.742, 18.439], [0.983, 8.157, 23.858], [8.666, 4.652, 23.898], [7.816, 6.546, 19.318], [10.112, 8.156, 22.382], [10.259, 4.554, 20.137], [10.29, 8.066, 20.324], [8.887, 10.298, 14.344], [0.983, 1.157, 23.857], [8.669, 1.152, 23.899], [6.242, 9.596, 15.157], [8.997, 6.405, 22.088], [3.426, 4.657, 23.895], [8.13, 7.659, 14.135], [8.635, 3.811, 11.265], [7.895, 9.093, 15.184], [5.338, 6.086, 18.143], [7.838, 9.517, 19.018], [6.483, 2.815, 12.957], [0.823, 10.134, 15.365], [10.257, 4.646, 16.448], [1.176, 6.811, 13.549], [10.295, 6.437, 18.329], [6.319, 5.099, 14.256], [4.543, 4.166, 16.424], [8.985, 0.514, 16.71], [5.879, 1.537, 13.961], [6.101, 6.454, 19.778], [1.869, 7.997, 11.472], [8.516, 8.177, 16.576], [3.133, 3.018, 13.564], [2.414, 8.772, 16.913], [0.927, 3.24, 16.249], [7.503, 3.788, 18.804], [4.848, 8.592, 14.663], [3.471, 9.676, 14.766], [8.817, 8.025, 12.245], [10.421, 8.163, 13.216], [2.577, 6.962, 14.868]]}, "structure_after_r2SCAN": {"cell_angstrom": [10.5, 10.5, 29.0], "elements": "Si Si Si O O Si O Si O O O O O Si O Si O Si O O O Si O O Si O O O O O Si Si Si O Si Si O Si O O O O Si O Si O O O O O Si Si O O O Si Si O O O Si O O Si O O O O O O O O Hf O O O Hf O O O O O O O O O O O Hf Hf O O O O Hf O Hf Hf Hf Hf Hf O O O O Hf O Hf O Hf Hf O O O O Hf O O Hf O Hf Hf Hf O O Hf Hf O Hf Hf O O O O Hf O O O O O O O O O O Ge O O O O O Ta O O O O Ge Ge O O Ge O Ta O Ge O Ge O O", "tags": "1000001001111010101000100000111111001100000110100011111111101111011010001222122122122221111112211121212112121222112111222112211122122121112212211111111111111111111111111", "positions_angstrom": [[5.705, 4.274, 12.836], [4.351, 6.326, 8.683], [2.448, 8.462, 7.834], [2.838, 4.144, 5.994], [7.627, 9.33, 5.136], [5.653, 1.527, 7.583], [5.189, 0.755, 8.88], [7.677, 0.293, 5.83], [6.146, 0.677, 6.264], [2.038, 5.742, 12.282], [8.708, 6.237, 12.1], [3.737, 6.393, 10.204], [1.806, 3.344, 17.666], [7.079, 5.138, 5.936], [5.729, 0.315, 12.718], [1.261, 4.443, 6.244], [1.142, 6.094, 9.835], [0.442, 7.311, 6.184], [4.694, 9.521, 10.664], [1.574, 8.473, 6.45], [0.241, 3.421, 5.442], [9.214, 2.897, 5.759], [6.339, 5.011, 11.537], [8.537, 1.519, 5.1], [8.112, 7.9, 5.766], [5.745, 7.101, 8.524], [7.882, 7.853, 7.387], [10.353, 6.924, 7.635], [9.632, 4.57, 9.28], [2.09, 1.842, 12.496], [0.716, 8.945, 10.545], [1.597, 1.404, 11.013], [7.891, 5.279, 11.113], [10.366, 5.596, 13.986], [7.291, 6.694, 8.376], [4.309, 4.074, 6.672], [7.201, 8.816, 11.746], [9.767, 0.409, 15.263], [3.362, 9.729, 8.182], [4.557, 2.524, 6.985], [8.149, 4.062, 5.375], [8.451, 0.153, 7.248], [8.473, 1.536, 8.117], [9.686, 8.458, 10.707], [3.979, 10.46, 9.527], [7.405, 5.312, 7.528], [1.334, 8.681, 9.056], [3.285, 7.091, 7.748], [7.002, 2.208, 8.186], [9.685, 7.836, 5.332], [5.676, 9.355, 11.992], [9.647, 3.165, 10.157], [7.832, 6.297, 9.817], [4.875, 8.3, 12.963], [0.666, 2.678, 10.554], [2.164, 10.099, 15.841], [1.851, 7.331, 16.41], [9.058, 1.723, 9.613], [2.905, 1.046, 10.1], [4.376, 4.826, 8.107], [2.275, 6.52, 10.883], [4.092, 3.994, 12.577], [10.238, 1.941, 15.068], [0.208, 5.598, 8.636], [0.984, 4.418, 7.863], [4.07, 1.915, 14.394], [2.164, 6.239, 17.565], [9.368, 2.627, 7.357], [0.798, -0.007, 11.049], [7.318, 6.586, 5.202], [1.026, 5.926, 5.606], [5.529, 4.662, 5.747], [9.15, 6.333, 15.49], [3.366, 6.331, 21.979], [5.854, 1.084, 23.738], [3.366, 9.83, 21.981], [5.608, 10.028, 19.409], [5.896, 6.331, 21.781], [0.649, 6.327, 21.802], [7.687, 5.387, 16.553], [5.853, 4.582, 23.735], [3.054, 1.077, 23.799], [4.656, 1.071, 20.254], [8.293, 8.079, 23.801], [0.608, 4.577, 23.758], [5.853, 8.087, 23.731], [8.623, 2.824, 21.987], [7.017, 1.188, 19.428], [0.998, 9.772, 19.762], [5.683, 5.53, 16.079], [1.952, 8.039, 19.712], [9.916, 1.11, 20.168], [1.87, 1.037, 19.474], [5.895, 9.838, 21.777], [1.905, 6.328, 23.382], [4.945, 7.316, 15.754], [3.479, 4.679, 18.254], [8.755, 0.73, 18.519], [9.741, 1.076, 22.282], [4.372, 1.762, 16.658], [7.146, 9.829, 23.366], [9.871, 2.597, 18.03], [0.65, 9.829, 21.801], [4.842, 0.14, 17.687], [4.862, 4.766, 20.122], [1.905, 2.826, 23.381], [1.94, 3.651, 14.685], [9.738, 4.576, 22.284], [6.163, 1.71, 15.658], [7.146, 6.328, 23.368], [1.905, 9.828, 23.382], [8.622, 9.827, 21.985], [4.357, 2.812, 18.392], [2.046, 4.63, 19.782], [5.898, 2.827, 21.779], [0.874, 2.741, 19.598], [5.03, 8.032, 20.035], [2.394, 1.12, 16.362], [7.146, 2.825, 23.368], [3.053, 8.078, 23.798], [4.484, 4.58, 22.262], [8.877, 4.496, 18.213], [0.899, 6.365, 19.662], [0.65, 2.822, 21.799], [3.369, 2.829, 21.983], [8.715, 7.96, 18.59], [5.82, 2.752, 19.737], [0.314, 7.325, 15.874], [4.483, 8.082, 22.26], [4.486, 1.08, 22.262], [10.077, 9.644, 18.374], [0.609, 8.079, 23.759], [8.292, 4.575, 23.799], [7.439, 6.52, 19.289], [9.739, 8.078, 22.284], [9.922, 4.482, 20.02], [9.921, 7.958, 20.229], [8.742, 10.219, 14.19], [0.61, 1.08, 23.759], [8.296, 1.075, 23.8], [6.153, 9.605, 15.112], [8.623, 6.328, 21.989], [3.052, 4.58, 23.797], [8.051, 7.59, 14.09], [8.598, 3.786, 11.244], [7.782, 9.033, 15.112], [5.038, 6.032, 18.07], [7.452, 9.452, 18.797], [6.453, 2.838, 13.018], [0.658, 10.065, 15.232], [10.08, 4.529, 16.294], [1.086, 6.852, 13.548], [9.925, 6.334, 18.163], [5.939, 5.141, 14.162], [4.266, 4.16, 16.355], [8.791, 0.407, 16.547], [5.806, 1.534, 13.96], [5.74, 6.404, 19.723], [1.822, 8.023, 11.435], [8.329, 8.077, 16.508], [3.006, 2.956, 13.455], [2.204, 8.853, 16.916], [0.786, 3.149, 16.086], [7.197, 3.712, 18.708], [4.729, 8.619, 14.675], [3.387, 9.746, 14.812], [8.744, 7.99, 12.212], [10.338, 8.183, 13.147], [2.48, 7.069, 14.885]]}, "run_times": ["melt and quench of 2 cells with the learned potential PET-MAD, 64 runs (169 atoms): 2,138 to 6,758 s each on 4 vCPUs (AMD EPYC, Intel Xeon).", "r²SCAN relaxation, 127 runs (169 atoms): 109 to 902 s each on 16 vCPUs (AMD EPYC, Intel Xeon).", "HSE06 single point, 4 runs (169 atoms): 449 to 876 s each on 16 vCPUs (AMD EPYC, Intel Xeon)."]}